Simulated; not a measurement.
{"material": "amorphous Si₇₆Zr₂₄ oxide", "family": "silicate glasses and oxynitrides", "design": {"base": "Si", "second": "Zr", "second_percent": 24, "third": null, "third_percent": 0, "fourth": null, "fourth_percent": 0, "nitrogen": 0}, "nominal_atomic_percent": {"O": 66.67, "Si": 25.33, "Zr": 8.0}, "method": "One cell of this glass, which learned potentials quenched from the melt and DFT then relaxed. One cell's values scatter about the glass's. Springs kept the hot anions from pairing. So fast a quench leaves more disorder than a real glass has, and the composition may really crystallise or unmix. VASP then calculated the cells in r²SCAN+rVV10 at one k-point, without spin. A learned potential proposes how the ions follow a strain or a field, and directions in which it slides are pinned. That can leave one cell's modulus a fifth too high. The moduli are Voigt's averages, an upper bound. Neighbours are counted within 1.32 times the cation's usual distance to its three nearest anions, and their means are over the cations. The mean bond length averages each kind of bond's median. The formation energy is from the elements' crystals and molecules, with no correction. The electrons' responses are plain r²SCAN's. The spectrum is of independent electrons on a finer mesh, with the empty bands raised by HSE06's shift. Tauc's line is fitted where α is 30,000 to 200,000 per cm, and no gap is given where it ends well below the cells' lowest transitions. The index is at 633 nm, from ε∞ in a finite field, with that spectrum's dispersion.", "check_against_measurements": {"summary": "Against measurements on dense films and bulk glasses of oxides and oxynitrides, this method's mean error, and its root-mean-square error in a change, were: density 1% low and 5% (45 cases); Young's modulus 18% low and 21% (29 cases); index 1% high and 3% (34 cases); dielectric constant κ 3% low and 37% (76 cases); Tauc gap 13% low and 23% (31 cases, and 1 with no value). Over amorphous materials of all sorts, they were 1% high and 2% for 50 bond lengths, and 1% high and 13% for 53 coordination numbers. No formation energy or thermal conductivity was compared.", "properties": {"density": {"bar": "met", "least_change_taken_as_resolved": "12%"}, "Young's modulus": {"bar": "missed, with an error in a change of 21% (23% among films), against a bar of 11% and 64% for predicting no change", "least_change_taken_as_resolved": "26%"}, "refractive index": {"bar": "missed, with an error in a change of 4.1% among films, against a bar of 3.5% and 19% for predicting no change", "least_change_taken_as_resolved": "7%"}, "dielectric constant κ": {"bar": "missed, with an error in a change of 37% (45% among films), against a bar of 15% and 90% for predicting no change", "least_change_taken_as_resolved": "57%"}, "Tauc gap": {"bar": "missed, with an error in a change of 23%, against a bar of 9% and 39% for predicting no change", "least_change_taken_as_resolved": "26%"}, "mean bond length": {"bar": "missed, with an error in a change of 2.7% among films, against a bar of 2% and 22% for predicting no change", "least_change_taken_as_resolved": "4%"}, "mean coordination number": {"bar": "missed, with an error in a change of 13% (15% among films), against a bar of 10% and 69% for predicting no change", "least_change_taken_as_resolved": "17%"}}}, "atoms_in_the_cell": {"O": 66, "Si": 25, "Zr": 8}, "density_g_per_cm3": 2.606, "youngs_modulus_gpa": 50.713, "mean_coordination": 4.242, "mean_bond_length_angstrom": 1.729, "formation_energy_ev_per_atom": -3.075, "bulk_modulus_gpa": 40.545, "shear_modulus_gpa": 19.633, "failures": [], "structure_from_the_learned_potential": {"cubic_cell_side_angstrom": 11.652, "positions_angstrom": {"O": [[9.106, 0.894, 4.782], [4.652, 2.262, 3.323], [6.434, 7.173, 2.546], [10.278, 2.741, 6.268], [2.772, 5.461, 5.676], [7.168, 11.078, 5.668], [6.525, 9.658, 1.964], [0.663, 2.506, 1.74], [2.018, 1.602, 8.099], [3.99, 0.215, 5.641], [9.591, 2.152, 1.882], [4.51, 2.677, 7.83], [2.917, 9.464, 5.052], [2.656, 2.717, 5.855], [8.83, 8.436, 2.175], [0.846, 7.478, 0.752], [11.078, 6.45, 2.709], [11.32, 4.62, 0.587], [0.62, 6.923, 5.117], [10.928, 8.931, 4.135], [4.766, 3.109, 0.833], [4.49, 10.888, 0.891], [2.021, 0.223, 3.425], [2.722, 9.061, 0.098], [11.227, 2.03, 3.943], [2.341, 4.452, 0.792], [0.178, 3.869, 9.676], [2.524, 6.841, 2.322], [4.938, 4.785, 2.793], [2.774, 10.182, 7.559], [9.565, 11.235, 10.333], [4.141, 4.759, 10.516], [8.961, 3.644, 8.319], [0.37, 4.953, 6.696], [8.636, 2.123, 10.436], [9.543, 10.613, 6.617], [5.288, 9.469, 5.918], [9.036, 4.711, 10.707], [1.935, 11.466, 0.807], [8.921, 4.746, 1.653], [0.216, 10.631, 9.19], [3.98, 8.649, 2.191], [9.67, 9.105, 8.784], [3.243, 11.182, 10.217], [2.697, 2.532, 10.895], [1.259, 9.437, 2.283], [10.124, 6.799, 0.108], [11.198, 1.46, 11.114], [2.634, 4.229, 8.201], [4.759, 10.696, 3.56], [4.843, 5.823, 7.416], [7.379, 8.795, 4.358], [10.428, 1.465, 8.64], [7.673, 8.829, 6.983], [6.739, 3.94, 9.585], [8.304, 1.282, 7.201], [10.983, 9.041, 11.045], [11.356, 0.034, 2.178], [1.088, 4.612, 3.963], [0.729, 9.106, 6.432], [2.955, 7.632, 7.001], [10.094, 7.973, 6.437], [6.999, 3.066, 2.272], [8.969, 3.446, 4.02], [0.43, 6.82, 9.768], [4.703, 6.956, 4.998]], "Si": [[10.518, 10.029, 9.816], [11.099, 1.664, 2.362], [2.297, 8.306, 1.501], [7.345, 8.49, 2.758], [9.885, 2.322, 4.768], [2.929, 2.766, 7.452], [9.807, 5.203, 0.372], [3.879, 6.468, 6.306], [1.244, 11.139, 2.235], [8.281, 3.603, 9.804], [8.585, 3.351, 2.431], [4.253, 10.387, 5.073], [9.507, 2.309, 7.615], [11.476, 7.481, 11.083], [1.177, 5.415, 5.368], [2.337, 9.053, 6.518], [3.124, 10.658, 0.047], [5.382, 3.298, 2.32], [6.881, 9.482, 5.724], [9.259, 9.117, 7.226], [11.396, 8.218, 5.497], [4.967, 9.987, 2.128], [9.936, 1.16, 10.176], [8.537, 0.132, 6.079], [3.557, 3.722, 11.602]], "Zr": [[3.211, 1.508, 4.405], [1.955, 11.43, 8.776], [0.813, 2.957, 11.394], [10.773, 8.267, 2.297], [4.971, 4.359, 8.765], [0.989, 5.322, 2.126], [4.612, 6.676, 3.085], [0.902, 5.19, 8.579]]}}, "structure_relaxed_by_dft": {"cubic_cell_side_angstrom": 11.66, "positions_angstrom": {"O": [[9.137, 0.894, 4.786], [4.655, 2.24, 3.323], [6.427, 7.167, 2.567], [10.307, 2.741, 6.277], [2.784, 5.482, 5.662], [7.182, 11.092, 5.662], [6.525, 9.653, 1.968], [0.672, 2.52, 1.734], [1.995, 1.626, 8.103], [3.967, 0.233, 5.638], [9.606, 2.168, 1.888], [4.507, 2.677, 7.835], [2.911, 9.477, 5.055], [2.647, 2.744, 5.856], [8.832, 8.414, 2.184], [0.848, 7.481, 0.755], [11.097, 6.446, 2.707], [11.332, 4.616, 0.582], [0.616, 6.921, 5.112], [10.936, 8.938, 4.131], [4.775, 3.124, 0.839], [4.475, 10.895, 0.904], [2.023, 0.209, 3.421], [2.722, 9.059, 0.095], [11.254, 2.034, 3.945], [2.347, 4.457, 0.78], [0.182, 3.875, 9.677], [2.519, 6.842, 2.327], [4.935, 4.776, 2.826], [2.765, 10.204, 7.563], [9.57, 11.235, 10.334], [4.143, 4.761, 10.515], [8.98, 3.644, 8.327], [0.383, 4.946, 6.695], [8.648, 2.118, 10.436], [9.556, 10.62, 6.628], [5.286, 9.5, 5.937], [9.045, 4.704, 10.72], [1.918, 11.461, 0.793], [8.936, 4.753, 1.661], [0.22, 10.627, 9.206], [3.972, 8.657, 2.203], [9.688, 9.094, 8.786], [3.245, 11.191, 10.217], [2.706, 2.528, 10.9], [1.255, 9.442, 2.283], [10.133, 6.798, 0.112], [11.207, 1.45, 11.129], [2.639, 4.245, 8.204], [4.771, 10.7, 3.57], [4.848, 5.834, 7.417], [7.374, 8.806, 4.365], [10.449, 1.461, 8.647], [7.674, 8.844, 6.99], [6.745, 3.935, 9.593], [8.322, 1.288, 7.201], [10.98, 9.045, 11.064], [11.361, 0.043, 2.176], [1.099, 4.603, 3.962], [0.721, 9.108, 6.431], [2.94, 7.643, 7.008], [10.095, 7.974, 6.434], [7.007, 3.075, 2.29], [8.992, 3.451, 4.031], [0.432, 6.834, 9.779], [4.709, 7.0, 5.011]], "Si": [[10.522, 10.024, 9.824], [11.115, 1.674, 2.361], [2.301, 8.311, 1.506], [7.345, 8.485, 2.768], [9.912, 2.326, 4.775], [2.922, 2.777, 7.456], [9.819, 5.2, 0.374], [3.881, 6.49, 6.311], [1.236, 11.141, 2.229], [8.292, 3.6, 9.808], [8.594, 3.36, 2.445], [4.248, 10.406, 5.079], [9.531, 2.31, 7.62], [11.484, 7.488, 11.099], [1.185, 5.417, 5.365], [2.329, 9.069, 6.523], [3.119, 10.659, 0.04], [5.386, 3.294, 2.334], [6.879, 9.498, 5.731], [9.263, 9.12, 7.228], [11.398, 8.217, 5.494], [4.968, 9.993, 2.135], [9.946, 1.153, 10.18], [8.553, 0.135, 6.08], [3.566, 3.722, 11.606]], "Zr": [[3.186, 1.526, 4.403], [1.948, 11.456, 8.785], [0.813, 2.952, 11.386], [10.78, 8.266, 2.297], [4.98, 4.364, 8.764], [0.996, 5.31, 2.124], [4.606, 6.672, 3.101], [0.904, 5.206, 8.58]]}}, "run_times": ["melt and quench on the learned potential PET-MAD-S 1.6, 3 runs (99 atoms): 2,905 to 3,921 s each on 4 vCPUs (Intel Xeon).", "r²SCAN+rVV10 relaxation in VASP, 6 runs (99 to 102 atoms): 249 to 480 s each on 16 vCPUs (AMD EPYC, Intel Xeon).", "r²SCAN response to a field in VASP, 4 runs (99 to 102 atoms): 1,076 to 1,520 s each on 16 vCPUs (AMD EPYC, Intel Xeon).", "r²SCAN+rVV10 force constants in VASP, 4 runs (99 to 102 atoms): 380 to 834 s each on 16 vCPUs (AMD EPYC).", "r²SCAN+rVV10 elastic constants in VASP, 6 runs (99 to 102 atoms): 685 to 1,201 s each on 16 vCPUs (AMD EPYC, Intel Xeon).", "HSE06 levels in VASP, 4 runs (99 to 102 atoms): 120 to 177 s each on 16 vCPUs (AMD EPYC, Intel Xeon).", "r²SCAN optical spectrum in VASP, 4 runs (99 to 102 atoms): 365 to 854 s each on 16 vCPUs (AMD EPYC, Intel Xeon).", "melt and quench on the learned potential PET-MAD-S 1.6 (with VASP's single points, to correct its pressure), 3 runs (99 to 102 atoms): 5,544 to 5,961 s each on 4 vCPUs (AMD EPYC).", "r²SCAN response to a field in VASP (again, by damped steps, as the Born charges had missed their sum rule) (102 atoms): 1,832 s on 16 vCPUs (AMD EPYC)."]}